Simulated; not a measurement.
{"formula": "AgV4S8", "space_group": "F-43m", "property": "magnetic ground state among collinear orders", "method": {"name": "r²SCAN", "program": "dft", "known_error": "On metals of V to Ni other than oxides and halides in our tests, it told rightly whether a magnet has a net moment or is an antiferromagnet in 82 of 96, made strong magnets' net moments 14% too large on average, and gave moments to 13 of 22 that have no magnetic order. Its competing phases and elements may have used any of our builds. Put on one zero, their energies agreed within 0.13 meV per atom in nine of ten, but about one magnetic run in fifty ended in another state."}, "notes": ["The moments are spins alone, and a site's is that within a sphere whose radius is about 0.4 of its atom's shortest bond.", "A label such as S1 counts that element's sites, in the structure's order.", "The polarisation is averaged over about 0.1 eV.", "Moments that are too large can reverse the polarisation's sign, as they do in iron.", "In our tests r²SCAN made most magnetic metals' net moments too large, a few by over half. A weak moment can be several times too large, and even a large one may not be real.", "Without a U, r²SCAN can turn an insulating sulfide or selenide with moments into a metal, as r²SCAN did GaV₄S₈ in our tests, though most such metals had no gap in HSE06 either."], "caution": "Some of these results are doubtful; see the notes after them.", "values": {"magnetic_order": "ferromagnetic", "kind_of_order_is_decided_in_this_method": true, "net_moment_μB_per_formula_unit": 5.33, "magnetisation_T": 0.26, "site_moments_μB": {"Ag": -0.09, "V": 1.35, "S1": -0.13, "S2": -0.1}, "spin_polarisation_at_fermi_level_percent": 75, "list_of_orders": [{"order": "parallel spins", "energy_meV_per_magnetic_atom": 0}, {"order": "spins opposed in none of the V–V pairs at 3.12 Å, half at 3.85 Å and half at 6.04 Å", "energy_meV_per_magnetic_atom": 14.4}, {"order": "spins opposed in none of the V–V pairs at 3.12 Å, 2/3 at 3.85 Å and 2/3 at 6.04 Å", "energy_meV_per_magnetic_atom": 15.8}, {"order": "spins opposed in 2/3 of the V–V pairs at 3.12 Å, none at 3.85 Å and 2/3 at 6.04 Å", "energy_meV_per_magnetic_atom": 155}]}, "structure": {"cell": {"a": 9.852}, "sites": [["Ag", "4a", 0, 0, 0], ["V", "16e", 0.388, 0.388, 0.388], ["S", "16e", 0.1404, 0.1404, 0.1404], ["S", "16e", 0.6246, 0.6246, 0.6246]], "relaxed_in": "r²SCAN", "starting_structure": "a calculated one from the Alexandria database"}, "ground_state": {"method": "r²SCAN", "program": "dft", "energy_above_hull_meV_per_atom": 32}, "notes_on_the_results": {"notes": ["By their coarse meshes of k-points, the list's energies can be several meV off.", "Another structure of this formula, one from Alexandria in space group C2/m, lies 20 meV per atom below the crystal.", "This is the lowest state found from 15 collinear starts. The list's distances and energies, per V, are from rougher runs with fewer k-points, on the structure relaxed from parallel spins. With the two compared states relaxed and with the full k-points, the best other state lies 8.4 meV per V higher. The list leaves out further states, from +173 up.", "The best other state, which lay at +14.4 meV per V in the rougher runs, has relaxed into a structure that differs from the ground state's by a strain of up to 1.6% and shifts of up to 0.06 Å. A start with parallel spins that is relaxed from there reaches no clearly lower form.", "The ground state's Fermi level lies about 0.2 eV below a gap of about 0.3 eV, with 1 hole between them for every 13 atoms. It isn't a half-metal: the majority spin has a gap of 0.33 eV, but the Fermi level lies 0.19 eV below it."]}}